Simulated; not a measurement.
{"formula": "Mg2IrCu", "space_group": "Fm-3m", "property": "optical response and colour of a metal", "method": {"name": "r²SCAN", "program": "dft", "known_error": "In our tests on 21 metals, its reflectance near 633 nm missed the measured one by 4 percentage points in the median, but by 19 to 28 in copper, TiN and AuAl₂, and in an earlier test by 38 in VN."}, "notes": ["The spectrum is that of independent particles, without local fields or spin–orbit coupling. The free electrons' damping isn't calculated, but taken as 0.1 eV. The transitions between bands are smeared by 0.1 eV, and their lifetimes, which would smooth peaks and dips, are left out.", "A reflectance is a flat surface's at normal incidence, and the colour is that of its mirror reflection in daylight. They and ε are means over polarisations. The film is free-standing and has that mean ε, and the sunlight is AM1.5G. The sphere is far smaller than the wavelength, and a value for a range is a mean over photon energy.", "r²SCAN puts the filled d bands of Cu too high, so any transitions from them begin too low, in a true metal by some tenths of an eV.", "The lowest plasmon is taken as the first energy at which ε₁ rises through zero with an ε₂ under 2, or under 5 if that zero is sharp. The strongest peak of energy loss can lie far higher. Over 8 eV ε₁ often grazes zero, so the plasmon can be many eV wide, and another zero could have counted. Its energy hasn't been tested against measurement."], "values": {"unscreened_plasma_energy_of_free_electrons_eV": 6.34, "lowest_plasmon_eV": 15.05, "interband_onset_eV": null, "reflectance_percent": {"450 nm": 55, "550 nm": 65, "633 nm": 69, "650 nm": 69}, "permittivity_at_633_nm": {"ε1": -13, "ε2": 15}, "interband_ε2": {"0.5 eV": 85, "0.75 eV": 45, "1 eV": 31, "1.25 eV": 27, "1.5 eV": 18, "2 eV": 14, "3 eV": 8.8, "5 eV": 4.9}, "plasmonic_quality_−ε1/ε2_at_633_nm": 0.84, "colour_CIELAB": {"L*": 85, "a*": 0, "b*": 9, "C*": 9}, "sunlight_absorbed_by_an_opaque_piece_percent": 28, "daylight_through_a_10_nm_film_percent": 32, "absorption_of_a_small_sphere_in_water_um2_per_um3": {"400 to 700 nm": 23, "700 to 1350 nm": 3.8}, "mean_interband_ε2_from_800_to_2500_nm": 38}, "structure": {"cell": {"a": 6.189}, "sites": [["Mg", "8c", 0.25, 0.25, 0.25], ["Ir", "4a", 0, 0, 0], ["Cu", "4b", 0.5, 0.5, 0.5]], "relaxed_in": "r²SCAN", "starting_structure": "a calculated one from the Open Quantum Materials Database"}, "ground_state": {"method": "r²SCAN", "program": "dft", "energy_above_hull_meV_per_atom": 34, "magnetic_order": "none"}, "notes_on_the_results": {"notes": ["The mean ε₁ first rises through zero at 6.21 eV, but with an ε₂ of 2.5 that is too damped to count as a plasmon. With such a loss a zero counts only if its width is under a fifth of its energy, and this one's width is 1.68 eV. The lowest zero that is sharp, or has little loss, is the plasmon at 15.05 eV.", "Up to 8 eV, the mean ε₂ of the transitions between bands has a local peak of 4.2 at 7.3 eV. It is already over 1 at 0.3 eV, the lowest energy that is looked at, so no onset is given. A clear window, in which it stays under 1 just above the plasmon, is looked for only where the plasmon lies under 5 eV.", "The absorption of a small sphere of it in water has no strong, clear peak between 0.5 and 5 eV, but rises to 107 μm² per μm³ by 5 eV. The sphere's plasmon needs ε₁ near −3.5 and a small ε₂.", "The remaining notes are on the crystal's structure and ground state.", "The crystal's relaxation began in space group Pmmn with 8 atoms in the primitive cell, and ended within 0.03 Å of the higher symmetry of space group Fm-3m."]}, "run_times": {"this_property": ["r²SCAN single point with independent-particle optics (4 atoms, 10×10×10 k-mesh, 54 bands, k·p interpolation between the k-points): 43 s on 4 vCPUs (Intel Xeon)."]}}